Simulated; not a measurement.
{"formula": "V3SCl7", "space_group": "Cm", "property": "relaxed structure and formation energy", "method": {"name": "r²SCAN+U+rVV10 (U = 1 eV on V)", "program": "dft", "known_error": "On oxides and halides with a U in our tests, it missed measured formation enthalpies by 0.03 eV per atom and volumes by 2% on average. Its competing phases and elements may have used any of our builds. Put on one zero, their energies agreed within 0.13 meV per atom in nine of ten, but about one magnetic run in fifty ended in another state."}, "notes": ["A learned potential took the relaxation's first steps, and DFT finished it. No distortion of lower symmetry was looked for, except any that an order of spins or orbitals brings, so the crystal may be unstable against one.", "The hull is built from a list of measured and predicted phases of these elements, in the same method. Most of those were relaxed by a learned potential and then loosely by DFT, which in a few left the potential's cell as it was.", "The energies of the metals with a U, and of O₂, F₂ and Cl₂, each have a shift that is fitted to measured formation enthalpies.", "A label such as V1 counts that element's sites, in the structure's order.", "The formation energy is relative to V's fitted energy, orthorhombic S₈ and Cl₂'s fitted energy.", "Its gap is called direct or indirect in the zone of the magnetic cell, which is twice as large as the crystal's primitive cell and folds its bands.", "In our tests on five chlorides and bromides, the gap in r²SCAN with a U was up to 1.5 eV too narrow.", "r²SCAN+U+rVV10 can choose the wrong magnetic order, or give one to a crystal that really has none.", "With a U, an order of the d orbitals can distort a crystal far more than it really does."], "caution": "Some of these results are doubtful; see the notes after them.", "structure": {"cell": {"a": 12.144, "b": 6.902, "c": 5.75, "beta": 90.56}, "sites": [["V", "2a", 0, 0, 0], ["V", "4b", 0.2432, 0.2386, 0.9935], ["S", "2a", 0.1629, 0, 0.7597], ["Cl", "2a", 0.3237, 0, 0.2411], ["Cl", "2a", 0.6653, 0, 0.7736], ["Cl", "2a", 0.8286, 0, 0.2412], ["Cl", "4b", 0.0815, 0.242, 0.2354], ["Cl", "4b", 0.4111, 0.2568, 0.775]], "relaxed_in": "r²SCAN+U+rVV10 (U = 1 eV on V)", "before_relaxation": {"source": "a calculated one from the Alexandria database", "space_group": "P3m1", "cell": {"a": 6.598, "c": 6.561}, "sites": [["V", "3d", 0.1387, 0.8613, 0], ["S", "1a", 0, 0, 0.2471], ["Cl", "1b", "1/3", "2/3", 0.8032], ["Cl", "3d", 0.4984, 0.5016, 0.1917], ["Cl", "3d", 0.8363, 0.1637, 0.7736]]}}, "values": {"formation_energy_eV_per_atom": -1.401, "energy_above_hull_meV_per_atom": 29, "band_gap_eV": 1.23, "gap_is_direct": false, "least_direct_gap_eV": 1.26, "density_g_per_cm3": 2.98, "volume_Å3_per_atom": 21.91, "magnetic_order": "antiferromagnetic", "kind_of_order_is_decided_in_this_method": true, "net_moment_μB_per_formula_unit": 0.0, "dimensions_of_bonding": 2, "is_polar": true, "nearest_neighbours_Å": {"V–S": 2.33, "V–Cl": 2.36}, "neighbours": {"V1": "5 Cl (2 at 2.36, 2 at 2.37 and 1 at 2.51 Å) and 1 S at 2.42 Å [VCl₅S octahedron, angles 86 to 93°]", "V2": "1 S at 2.33 Å and 5 Cl at 2.38 to 2.52 Å [VSCl₅ octahedron, angles 85 to 95°]", "S": "3 V (2 at 2.33 and 1 at 2.42 Å)", "Cl1, Cl2, Cl4 and Cl5": "2 V at 2.36 to 2.42 Å (88 to 98° apart)", "Cl3": "3 V (1 at 2.51 and 2 at 2.52 Å)"}, "shortest_distances_of_other_pairs_Å": {"V–V": 3.29}, "lowest_mixture_of_other_formulas": [{"formula": "VCl2", "space_group": "P-3m1", "share_of_atoms": 0.545, "formation_energy_eV_per_atom": -1.623, "structure_is_from": "the Materials Project"}, {"formula": "VCl3", "space_group": "P-1", "share_of_atoms": 0.364, "formation_energy_eV_per_atom": -1.498, "structure_is_from": "the Materials Project"}, {"formula": "S", "share_of_atoms": 0.091}], "energy_above_that_mixture_meV_per_atom": 29}, "notes_on_the_results": {"notes": ["The crystal's relaxation began in space group P3m1 with 11 atoms in the primitive cell, and didn't keep that symmetry.", "Through its 1 S and 5 Cl, each V shares edges with 4 V.", "The strongest bonds, judged by their lengths, form layers, and the shortest contact between those is S–Cl at 3.58 Å.", "No other structure of this formula was found to lie lower.", "Occupations of the d shells' natural orbitals, out of 1 for each spin, with U = 1 eV on V: V1, majority 0.99, 0.98, 0.33, 0.27, 0.16 and minority 0.25 × 2, 0.10, 0.07, 0.06; V2, majority 0.99, 0.97, 0.34, 0.27, 0.16 and minority 0.26, 0.22, 0.09, 0.07 × 2.", "The electrons with a U may settle in several states, and this is the lowest that a search found in this cell. The orbitals with a U have less symmetry than the starting structure, and the atoms were free to follow."]}, "run_times": {"relaxation_and_ground_state": ["The learned potential PET-OMat, first guess at the structure, which DFT may not use (11 atoms): 7 s on 4 vCPUs (AMD EPYC).", "r²SCAN+U+rVV10 single point, 9 runs (11 atoms): from 8 s (80 k-points, light settings) to 20 s (150 k-points, spin-polarised, light settings) on 4 vCPUs (AMD EPYC), summing to 2.4 min.", "r²SCAN+U+rVV10 single point, 35 runs (spin-polarised): from 10 s to 56 s (both of those: 22 atoms, 36 k-points, light settings) on 16 vCPUs, summing to 10 min.", "r²SCAN+U+rVV10 search for the lowest filling of the orbitals, 2 runs (11 atoms, 18 k-points, spin-polarised, light settings): 45 s to 2.2 min each on 4 vCPUs (AMD EPYC).", "r²SCAN+U+rVV10 search for the lowest filling of the orbitals (22 atoms, 12 k-points, spin-polarised, light settings): 35 s on 16 vCPUs (AMD EPYC).", "r²SCAN+U+rVV10 relaxation, 19 runs (spin-polarised): from 13 s (11 atoms, 5×5×5 k-mesh, 2 steps) to 4.0 min (22 atoms, 75 k-points, 11 steps) on 16 vCPUs (AMD EPYC), summing to 21 min.", "r²SCAN+U+rVV10 single point, 5 runs (22 atoms, spin-polarised, light settings): from 25 s to 82 s (both of those: 36 k-points) on 16 vCPUs (AMD EPYC), summing to 4.0 min.", "r²SCAN+U+rVV10 relaxation, 2 runs (22 atoms, spin-polarised): 2.8 min (50 k-points, 2 steps) and 7.0 min (24 k-points, 10 steps) on 16 vCPUs (AMD EPYC).", "r²SCAN+U+rVV10 single point with band energies, 3 runs (22 atoms, 96 k-points, spin-polarised): from 42 s (bands at 15 k-points) to 74 s (bands at 75 k-points) on 16 vCPUs, summing to 3.0 min.", "Together these used 13 vCPU-hours."]}}